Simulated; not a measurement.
{"formula": "(HCl)2(Br2)", "space_group": "P-1", "property": "orbital make-up of the electronic states", "method": {"name": "r²SCAN+rVV10, with Löwdin's projections of the states", "program": "our DFT code", "known_error": "In our tests on 61 crystals, our DFT code and VASP agreed within 0.05 eV on a centre and 1 point on a share nine times in ten, but another choice of orbitals often changes a share by 10 to 60% of itself, and typically moves a centre by 0.1 eV, or by 0.3 for an early metal's d and 0.7 for a metal's p."}, "notes": ["Our DFT code projects the states on free atoms' orbitals, made orthogonal by Löwdin's method, and our own script averages over energy, so counts and shares are approximate.", "A shell's centre is the mean energy of the middle 80% of its filled states, over all its element's atoms, and its marks are the means around their 10% and 90% points. Its count includes its share of the bonds, so a formally empty shell has one too.", "Energies are from the valence-band top, and states are counted down to −12 eV, or −17 for Br 4p and Cl 3p. A shell may have gaps between its marks, so its centre is a mean and needn't be a level. Weight in a distant band can pull a mark far out, and the centre too.", "The shares of the highest filled and the lowest empty state are means over any states that are degenerate with them. Those within 0.3 eV can differ, since a flatter band nearby can outweigh that state.", "The rest of the states lies in shells that aren't named, such as most elements' outer s, or in no orbital, as between the atoms.", "These states are calculated without spin–orbit coupling, which would split Br 4p.", "The remaining notes are on the crystal's structure and ground state.", "In a crystal of molecules, the gap in r²SCAN+rVV10 was typically 35 to 45% narrower than by G₀W₀ in our tests."], "caution": "The crystal's structure or ground state is in some doubt; see the notes after the results.", "values": {"filled_shells": {"H 1s": {"electrons_per_atom": 0.4, "centre_eV": -5.49, "lower_mark_eV": -5.7, "upper_mark_eV": -4.8}, "Br 4p": {"electrons_per_atom": 5.0, "centre_eV": -1.85, "lower_mark_eV": -4.6, "upper_mark_eV": -0.2}, "Cl 3p": {"electrons_per_atom": 5.3, "centre_eV": -2.48, "lower_mark_eV": -5.5, "upper_mark_eV": -1.1}}, "shares_within_0.3_eV_of_the_valence_band_top_percent": {"Br 4p": 95, "Cl 3p": 5}, "shares_within_0.3_eV_of_the_conduction_band_bottom_percent": {"Br 4p": 87, "Cl 3p": 8, "the rest": 5}, "shares_of_the_highest_filled_state_percent": {"Br 4p": 97, "Cl 3p": 3}, "shares_of_the_lowest_empty_state_percent": {"Br 4p": 88, "Cl 3p": 6, "the rest": 6}}, "structure": {"cell": {"a": 3.933, "b": 5.735, "c": 6.528, "alpha": 110.66, "beta": 94.87, "gamma": 90.13}, "sites": [["H", "2i", 0.308, 0.2434, 0.0484], ["Br", "2i", 0.4064, 0.698, 0.6], ["Cl", "2i", 0.1509, 0.2029, 0.8543]], "relaxed_in": "r²SCAN+rVV10", "starting_structure": "a calculated one from the Alexandria database"}, "ground_state": {"method": "r²SCAN+rVV10", "program": "our DFT code", "energy_above_hull_meV_per_atom": 22, "magnetic_order": "none"}, "notes_on_the_results": {"notes": ["The remaining notes are on the crystal's structure and ground state.", "The crystal's relaxation moved far from the starting structure."]}, "run_times": {"this_property": ["Our DFT code, r²SCAN+rVV10 single point with density of states (6 atoms, 140 k-points, 1,386-point k-mesh for the density of states): 33 s on 16 vCPUs (Intel Xeon)."]}}